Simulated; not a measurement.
{"formula": "Rb2MnCl6", "space_group": "Fm-3m", "property": "band gap", "method": {"name": "HSE06, without phonons or spin–orbit coupling", "program": "dft", "known_error": "In our tests on 44 magnetic insulators of 3d metals, HSE06 missed the measured gap, mostly an edge of absorption, by 0.7 eV on average, and was usually too wide."}, "notes": ["Whether the gap is direct is judged in the zone of the magnetic cell, which is twice as large as the crystal's primitive cell and folds its bands.", "The remaining notes are on the crystal's structure and ground state.", "r²SCAN+U+rVV10 can choose the wrong magnetic order, or give one to a crystal that really has none."], "structure": {"cell": {"a": 9.758}, "sites": [["Rb", "8c", 0.25, 0.25, 0.25], ["Mn", "4a", 0, 0, 0], ["Cl", "24e", 0.235, 0, 0]], "relaxed_in": "r²SCAN+U+rVV10 (U = 1.7 eV on Mn)", "starting_structure": "a measured one from the Crystallography Open Database"}, "values": {"band_gap_eV": 2.02, "gap_type": "indirect", "least_direct_gap_eV": 2.06, "sizes_of_the_largest_moments_within_atomic_spheres_μB": {"Mn": 3.18}}, "ground_state": {"method": "r²SCAN+U+rVV10", "program": "dft", "energy_above_hull_meV_per_atom": 0, "band_gap_eV": 1.11, "magnetic_order": "antiferromagnetic"}, "run_times": {"this_property": ["HSE06 single point with band energies (18 atoms, 3×3×3 k-mesh, bands at 5 k-points, spin-polarised): 50 s on 16 vCPUs (AMD EPYC)."]}}